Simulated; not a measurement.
{"formula": "YRhZn4", "space_group": "F-43m", "property": "relaxed structure and formation energy", "method": {"name": "r²SCAN", "program": "dft", "known_error": "On alloys and other crystals with few anions or none in our tests, it missed measured formation enthalpies by 0.05 eV per atom and volumes by 1.5% on average. Its competing phases and elements may have used any of our builds. Put on one zero, their energies agreed within 0.13 meV per atom in nine of ten, but about one magnetic run in fifty ended in another state."}, "notes": ["A learned potential took the relaxation's first steps, and DFT finished it. No distortion of lower symmetry was looked for, except any that an order of spins or orbitals brings, so the crystal may be unstable against one.", "The hull is built from a list of measured and predicted phases of these elements, in the same method. Most of those were relaxed by a learned potential and then loosely by DFT, which in a few left the potential's cell as it was.", "In our tests the cohesive energies of 22 transition metals missed by 0.4 eV per atom on average, and a compound carries its elements' errors in proportion.", "The formation energy is relative to hcp Y (ferromagnetic in r²SCAN, unlike the real metal; the moments lower that metal by about 40 meV per Y atom), fcc Rh and hcp Zn.", "Our list of phases has no other structure of this formula, so none was compared.", "In an intermetallic compound, boride, carbide or silicide of a transition metal, the gap in r²SCAN can be too wide as well as too narrow."], "caution": "Some of these results are doubtful; see the notes after them.", "structure": {"cell": {"a": 7.18}, "sites": [["Y", "4a", 0, 0, 0], ["Rh", "4c", 0.25, 0.25, 0.25], ["Zn", "16e", 0.6236, 0.6236, 0.6236]], "relaxed_in": "r²SCAN", "before_relaxation": {"source": "a calculated one from the Alexandria database", "space_group": "F-43m", "cell": {"a": 7.261}, "sites": [["Y", "4a", 0, 0, 0], ["Rh", "4c", 0.25, 0.25, 0.25], ["Zn", "16e", 0.6237, 0.6237, 0.6237]]}}, "values": {"formation_energy_eV_per_atom": -0.519, "energy_above_hull_meV_per_atom": 0, "cohesive_energy_eV_per_atom": 3.09, "band_gap_eV": 0.4, "gap_is_direct": false, "least_direct_gap_eV": 0.93, "density_g_per_cm3": 8.13, "volume_Å3_per_atom": 15.42, "magnetic_order": "none", "dimensions_of_bonding": 3, "is_polar": false, "nearest_neighbours_Å": {"Zn–Zn": 2.51, "Rh–Zn": 2.97, "Y–Zn": 2.98}, "neighbours": {"Y": "12 Zn at 2.98 Å and 4 Rh at 3.11 Å", "Rh": "12 Zn at 2.97 Å and 4 Y at 3.11 Å", "Zn": "6 Zn (3 at 2.51 and 3 at 2.57 Å), 3 Rh at 2.97 Å and 3 Y at 2.98 Å [icosahedron]"}, "lowest_mixture_of_other_formulas": [{"formula": "YZn5", "space_group": "P6/mmm", "share_of_atoms": 0.429, "formation_energy_eV_per_atom": -0.345, "structure_is_from": "the Materials Project"}, {"formula": "RhZn3", "space_group": "I4/mmm", "share_of_atoms": 0.286, "formation_energy_eV_per_atom": -0.386, "structure_is_from": "Alexandria"}, {"formula": "YRhZn", "space_group": "Pnma", "share_of_atoms": 0.286, "formation_energy_eV_per_atom": -0.753, "structure_is_from": "the Materials Project"}], "energy_above_that_mixture_meV_per_atom": -46}, "notes_on_the_results": {"notes": ["With a gap as narrow as this crystal's, r²SCAN can put the wrong valley lowest, as it does in Ge.", "The relaxed crystal is itself among the listed phases, one from Alexandria.", "No moments survive from a start with parallel spins.", "The band gap is indirect, from W to X. The least direct gap lies at W."]}, "run_times": {"relaxation_and_ground_state": ["The learned potential PET-MAD, first guess at the structure, which DFT may not use (6 atoms): 11 s on 4 vCPUs (AMD EPYC).", "r²SCAN single point, 3 runs (6 atoms): from 3 s (5×5×5 k-mesh, spin-polarised) to 6 s (432 k-points) on 4 vCPUs (AMD EPYC), summing to 15 s.", "r²SCAN relaxation (6 atoms, 6×6×6 k-mesh, 5 steps): 5 s on 4 vCPUs (AMD EPYC).", "r²SCAN single point with band energies, 3 runs (6 atoms, 6×6×6 k-mesh): from 5 s (bands at 6 k-points) to 10 s (bands at 69 k-points) on 4 vCPUs (AMD EPYC), summing to 21 s.", "Together these used 3.5 vCPU-minutes."]}}